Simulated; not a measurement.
{"material": "amorphous SiO₂/largely crystalline HfO₂ with an oxide layer of 75% Al and 25% Sc", "family": "dipole layers between amorphous silica and largely crystalline hafnia", "design": {"dopant": "Sc", "codopant": "Al", "share": 75}, "added_cations_1e14_per_cm2": {"Al": 5.44, "Sc": 1.81}, "method": "Learned potentials made this structure. NEP89 quenched the two films, and PET-MAD relaxed them, and then, with every mass set to 25 u, melted the middle of the stack at 5000 K, held it at 3200 K for 4.5 ps, cooled it to 1400 K in 9 ps and then to 100 K, and relaxed it. r²SCAN at 500 eV (PAW, Γ point, dipole correction) then relaxed it for up to 12 steps, towards 0.12 eV/Å. Atoms tagged 0 stayed where the potentials put them, and those tagged 2 moved as one body. The undoped stacks' and crystalline oxides' values were calculated beforehand in the DFT code, with the same PAW files. A threshold shift is the vacuum step of a blank, which is the same stack with a layer of HfO₂, less this stack's.", "check_against_measurements": "This method missed its check: for six elements, differences between mean shifts were 0.32 V off, where 0.25 was allowed and predicting no change gives 0.44. That supports a large change's direction, and not its size. The other quantities are unchecked. Measured with Al alone, in other stacks: +40 mV for each 10¹⁴/cm² (Suarez-Segovia et al., IEEE Electron Device Letters), and +0.12 V for 0.56 nm of its oxide (Zheng et al., IEEE Transactions on Electron Devices, 2022). Measured with Sc alone, in other stacks: −0.05 V for a whole film of its oxide, with fixed charge taken out (Adachi et al., ECS Transactions 11(4), 157, 2007).", "limits": "There is no silicon channel, gate metal or fixed charge, and the layer was put at the interface by hand. The potentials have no explicit long-range electrostatics. PET-MAD's energies favour large dipoles more than r²SCAN's do, so it probably exaggerates differences between layers. The slab's free faces can set its gap. The melt's height is fixed by an assumed volume for each oxide, which the added thickness mostly repeats.", "note": "This is one small glass. Its step scatters from glass to glass by 0.6 to 1.2 V, depending on the layer, so only the mean of many is a prediction. A state's shares are as the DFT code divides it among the atoms, and another division would give other shares.", "zero_of_the_shifts": "The blank only adds HfO₂ to HfO₂, which should shift nothing, yet its vacuum step lies 0.26 ± 0.05 V from that of the stack with no layer, for an unknown cause. So the zero of these shifts is unsure by about that much, and those from the blank were mostly more negative than the measured ones.", "threshold_shift_of_all_cells_V": {"mean": 0.098, "standard_error": 0.076, "cells": 128, "mean_from_the_stack_with_no_layer": 0.363}, "r2SCAN": {"vacuum_step_hafnia_less_silica_eV": -1.714, "slab_gap_eV": 4.078, "highest_filled_state_shares": {"Si": 0.01, "O": 0.95, "Hf": 0.02, "Al": 0.02, "Sc": 0.0}, "lowest_empty_state_shares": {"Si": 0.0, "O": 0.4, "Hf": 0.6, "Al": 0.0, "Sc": 0.0}, "threshold_shift_V": -0.261, "largest_force_left_eV_per_angstrom": 0.049, "dopants": {"Al": {"effective_coordination_number": 4.14, "oxygen_bond_angstrom": 1.793, "share_of_its_oxygens_on_Si": 0.45, "share_of_its_oxygens_on_Hf": 0.68}, "Sc": {"effective_coordination_number": 4.15, "oxygen_bond_angstrom": 2.037, "share_of_its_oxygens_on_Si": 0.67, "share_of_its_oxygens_on_Hf": 0.44}}, "Si_O_Si_bridges": 39, "oxygens_on_one_Si": 18, "O_O_bonds": 0}, "structure_from_the_learned_potentials": {"cell_angstrom": [10.5, 10.5, 29.0], "elements": "Si Si O O O Si O Si Si O O Si O O Si O O O O O O Si O O Si Si Si Si O O O Si O O O O Si O Si O O O O O Si O O O Si O O Si O Si O O Si O O O Si O Si O O O O O Si O Si O O O O Hf O Hf O Hf O O Hf O Hf Hf O O Hf O O O Hf O Hf O Hf O O O Hf O Hf O Hf Hf O Hf O O O O O O O O O O O O Hf O O O O Hf Hf O O Hf O O O Hf Hf Hf O Hf O O Hf O O O O O O O O O Al O Sc O O Al O Al Al O O Al Sc Al", "tags": "01101100010001111011011010111101100111011111110010010011101000001100010021211111222212222112121221111122111221211121212122121212122221222111221111111111111111111111", "positions_angstrom": [[5.265, 9.789, 6.541], [7.581, 5.731, 9.587], [3.792, 9.811, 17.886], [4.364, 3.748, 6.946], [8.535, 5.092, 10.721], [0.852, 6.951, 12.163], [2.082, 4.79, 7.596], [4.171, 7.804, 8.554], [0.012, 1.104, 7.268], [4.974, 0.31, 11.922], [4.382, 6.175, 8.274], [0.307, 8.926, 6.276], [2.952, 1.602, 7.751], [0.727, 1.777, 16.388], [9.764, 9.267, 11.297], [8.194, 1.535, 12.628], [6.705, 6.721, 10.489], [5.263, 8.869, 7.918], [9.961, 2.968, 11.199], [9.597, 0.34, 10.855], [6.665, 4.502, 9.066], [4.824, 9.2, 11.426], [1.821, 2.953, 9.459], [0.81, 10.486, 6.379], [0.573, 1.494, 14.726], [8.231, 9.89, 6.513], [3.756, 7.15, 13.04], [6.58, 7.145, 12.047], [0.473, 5.595, 11.33], [3.085, 2.574, 12.662], [0.596, 0.721, 8.766], [5.603, 3.065, 18.823], [2.415, 6.593, 12.403], [3.448, 6.298, 5.905], [4.139, 8.991, 5.615], [7.659, 6.897, 13.179], [5.462, 0.74, 13.543], [7.575, 2.273, 10.248], [2.056, 1.378, 9.084], [3.725, 8.771, 12.596], [9.122, 8.333, 10.122], [4.118, 0.292, 14.305], [6.311, 8.754, 11.839], [3.93, 4.537, 13.647], [10.021, 4.497, 10.646], [5.591, 2.348, 13.51], [1.498, 8.148, 5.485], [10.365, 4.466, 9.073], [8.832, 1.784, 11.197], [6.758, 9.815, 5.854], [2.825, 8.132, 7.696], [6.242, 3.175, 9.943], [8.307, 6.558, 8.366], [2.994, 7.885, 6.088], [4.236, 8.404, 10.107], [2.614, 0.622, 10.399], [4.562, 3.329, 12.698], [8.932, 0.849, 6.905], [1.345, 0.421, 13.828], [9.318, 9.075, 5.587], [3.603, 5.219, 7.166], [0.397, 2.699, 7.157], [4.455, 2.186, 7.552], [5.073, 0.924, 6.715], [5.329, 3.601, 11.274], [0.007, 7.042, 13.484], [5.297, 2.321, 8.951], [10.45, 8.149, 7.695], [1.056, 3.74, 8.266], [5.112, 6.545, 12.435], [9.045, 8.014, 8.524], [8.076, 9.159, 7.946], [2.085, 5.565, 23.455], [3.057, 3.223, 15.722], [9.081, 5.565, 23.452], [9.147, 7.737, 17.314], [5.332, 4.279, 19.887], [3.715, 5.836, 19.351], [8.553, 3.701, 16.072], [7.523, 0.244, 19.176], [9.074, 2.755, 23.511], [2.08, 0.314, 23.461], [0.332, 1.606, 23.089], [0.336, 0.353, 21.506], [2.221, 3.122, 17.56], [9.088, 9.444, 21.992], [9.086, 0.316, 23.463], [0.331, 3.079, 21.703], [3.833, 6.855, 23.087], [6.78, 0.04, 14.284], [5.672, 6.784, 19.398], [5.582, 8.004, 23.514], [7.516, 5.643, 19.36], [5.578, 0.314, 23.448], [1.986, 8.411, 18.005], [7.341, 0.347, 21.505], [2.084, 4.192, 21.984], [0.552, 4.358, 17.509], [1.911, 1.531, 18.88], [2.106, 9.7, 19.82], [9.12, 2.009, 16.737], [8.49, 8.778, 15.47], [9.078, 4.19, 21.986], [7.319, 5.601, 21.505], [0.385, 5.569, 19.311], [3.756, 0.615, 19.366], [3.497, 4.78, 17.646], [5.576, 4.194, 21.988], [2.085, 2.757, 23.512], [9.067, 9.781, 19.983], [2.083, 8.007, 23.513], [9.107, 4.444, 19.852], [9.152, 6.895, 19.241], [7.579, 6.263, 17.402], [7.337, 8.325, 21.702], [7.458, 9.0, 17.951], [5.578, 5.562, 23.466], [2.012, 6.919, 19.564], [3.821, 0.345, 21.5], [1.792, 5.275, 15.065], [5.584, 9.436, 21.984], [5.576, 2.755, 23.512], [0.597, 6.831, 17.485], [3.834, 8.321, 21.695], [0.09, 9.336, 17.986], [3.828, 1.605, 23.081], [3.914, 5.321, 15.706], [3.83, 3.069, 21.687], [6.121, 1.705, 19.504], [7.332, 6.854, 23.089], [0.336, 8.325, 21.692], [0.337, 5.602, 21.5], [7.326, 3.075, 21.693], [0.284, 0.272, 19.38], [0.336, 6.858, 23.083], [2.085, 9.443, 21.986], [3.837, 5.598, 21.503], [5.419, 8.398, 18.176], [5.586, 9.724, 19.748], [3.789, 7.239, 17.665], [7.328, 1.608, 23.083], [9.088, 8.005, 23.515], [4.187, 2.406, 18.283], [9.478, 0.968, 14.914], [6.77, 3.855, 18.004], [0.713, 2.947, 14.059], [9.069, 9.246, 12.81], [5.794, 5.032, 15.64], [7.494, 0.786, 16.965], [5.606, 8.92, 16.201], [0.443, 5.611, 16.11], [2.01, 8.839, 16.112], [2.709, 0.606, 12.398], [3.843, 7.18, 14.66], [9.268, 1.517, 18.727], [2.279, 3.703, 14.139], [9.448, 6.466, 15.664], [8.988, 7.528, 14.158], [7.125, 9.769, 16.047], [0.708, 8.468, 11.461], [2.08, 4.353, 19.782], [7.244, 4.76, 16.489], [3.726, 9.147, 15.42], [8.473, 0.194, 13.646]]}, "structure_after_r2SCAN": {"cell_angstrom": [10.5, 10.5, 29.0], "elements": "Si Si O O O Si O Si Si O O Si O O Si O O O O O O Si O O Si Si Si Si O O O Si O O O O Si O Si O O O O O Si O O O Si O O Si O Si O O Si O O O Si O Si O O O O O Si O Si O O O O Hf O Hf O Hf O O Hf O Hf Hf O O Hf O O O Hf O Hf O Hf O O O Hf O Hf O Hf Hf O Hf O O O O O O O O O O O O Hf O O O O Hf Hf O O Hf O O O Hf Hf Hf O Hf O O Hf O O O O O O O O O Al O Sc O O Al O Al Al O O Al Sc Al", "tags": "01101100010001111011011010111101100111011111110010010011101000001100010021211111222212222112121221111122111221211121212122121212122221222111221111111111111111111111", "positions_angstrom": [[5.265, 9.789, 6.541], [7.573, 5.728, 9.552], [3.715, 9.43, 17.55], [4.364, 3.748, 6.946], [8.496, 5.084, 10.703], [0.895, 6.964, 12.066], [2.082, 4.79, 7.596], [4.171, 7.804, 8.554], [0.012, 1.104, 7.268], [4.94, 0.241, 11.873], [4.382, 6.175, 8.274], [0.307, 8.926, 6.276], [2.952, 1.602, 7.751], [0.622, 1.49, 16.223], [9.794, 9.259, 11.235], [8.096, 1.474, 12.518], [6.669, 6.75, 10.376], [5.263, 8.869, 7.918], [9.929, 2.966, 11.192], [9.625, 0.337, 10.828], [6.665, 4.502, 9.066], [4.842, 9.136, 11.417], [1.816, 2.947, 9.466], [0.81, 10.486, 6.379], [0.489, 1.234, 14.568], [8.231, 9.89, 6.513], [3.763, 7.001, 12.914], [6.597, 7.082, 11.952], [0.404, 5.598, 11.328], [3.058, 2.418, 12.525], [0.596, 0.721, 8.766], [5.484, 2.672, 18.474], [2.462, 6.564, 12.127], [3.448, 6.298, 5.905], [4.139, 8.991, 5.615], [7.732, 6.754, 12.993], [5.382, 0.674, 13.487], [7.609, 2.255, 10.144], [2.056, 1.378, 9.084], [3.778, 8.671, 12.613], [9.12, 8.31, 10.109], [4.041, 0.237, 14.243], [6.325, 8.699, 11.832], [3.796, 4.438, 13.454], [9.981, 4.491, 10.633], [5.522, 2.277, 13.47], [1.498, 8.148, 5.485], [10.365, 4.466, 9.073], [8.822, 1.768, 11.138], [6.758, 9.815, 5.854], [2.825, 8.132, 7.696], [6.268, 3.159, 9.908], [8.307, 6.558, 8.366], [2.994, 7.885, 6.088], [4.22, 8.378, 10.108], [2.624, 0.556, 10.343], [4.512, 3.231, 12.597], [8.932, 0.849, 6.905], [1.291, 0.152, 13.714], [9.318, 9.075, 5.587], [3.603, 5.219, 7.166], [0.397, 2.699, 7.157], [4.455, 2.186, 7.552], [5.073, 0.924, 6.715], [5.357, 3.541, 11.24], [0.138, 7.126, 13.436], [5.297, 2.321, 8.951], [10.45, 8.149, 7.695], [1.056, 3.74, 8.266], [5.155, 6.446, 12.364], [9.045, 8.014, 8.524], [8.076, 9.159, 7.946], [1.971, 5.143, 23.12], [2.916, 2.958, 15.485], [8.967, 5.143, 23.117], [9.035, 7.422, 17.05], [5.222, 3.878, 19.548], [3.626, 5.481, 19.065], [8.454, 3.457, 15.76], [7.429, -0.107, 18.9], [8.96, 2.333, 23.176], [1.966, -0.108, 23.126], [0.218, 1.184, 22.754], [0.222, -0.069, 21.171], [2.106, 2.776, 17.321], [8.973, 9.022, 21.657], [8.972, -0.106, 23.128], [0.217, 2.657, 21.368], [3.719, 6.432, 22.752], [6.7, -0.081, 14.154], [5.561, 6.411, 19.093], [5.468, 7.582, 23.18], [7.408, 5.259, 19.042], [5.464, -0.108, 23.113], [1.87, 8.042, 17.692], [7.226, -0.075, 21.17], [1.97, 3.77, 21.649], [0.394, 4.01, 17.211], [1.834, 1.15, 18.626], [2.008, 9.302, 19.484], [8.996, 1.798, 16.545], [8.431, 8.556, 15.285], [8.964, 3.768, 21.651], [7.205, 5.179, 21.17], [0.271, 5.2, 19.0], [3.682, 0.23, 19.04], [3.382, 4.416, 17.419], [5.462, 3.772, 21.653], [1.971, 2.335, 23.177], [8.965, 9.388, 19.658], [1.969, 7.585, 23.178], [8.989, 4.046, 19.514], [9.028, 6.513, 18.957], [7.431, 5.94, 17.112], [7.223, 7.903, 21.368], [7.346, 8.679, 17.668], [5.464, 5.14, 23.131], [1.921, 6.533, 19.265], [3.707, -0.077, 21.165], [1.66, 5.031, 14.808], [5.469, 9.014, 21.649], [5.461, 2.333, 23.177], [0.484, 6.478, 17.213], [3.72, 7.899, 21.36], [-0.022, 8.971, 17.686], [3.714, 1.183, 22.746], [3.748, 5.136, 15.532], [3.716, 2.647, 21.352], [5.95, 1.312, 19.21], [7.218, 6.432, 22.754], [0.222, 7.903, 21.358], [0.223, 5.18, 21.165], [7.211, 2.653, 21.358], [0.187, -0.092, 19.067], [0.222, 6.436, 22.748], [1.97, 9.021, 21.651], [3.723, 5.176, 21.169], [5.332, 8.019, 17.837], [5.464, 9.316, 19.436], [3.694, 6.846, 17.31], [7.214, 1.186, 22.748], [8.974, 7.583, 23.18], [4.079, 2.01, 17.92], [9.386, 0.753, 14.754], [6.665, 3.445, 17.654], [0.62, 2.667, 13.868], [9.039, 9.168, 12.699], [5.615, 4.782, 15.411], [7.401, 0.518, 16.757], [5.531, 8.634, 15.889], [0.288, 5.282, 15.833], [1.898, 8.56, 15.84], [2.667, 0.452, 12.318], [3.721, 6.977, 14.518], [9.172, 1.179, 18.505], [2.169, 3.474, 13.929], [9.336, 6.201, 15.389], [9.02, 7.41, 13.978], [7.038, 9.513, 15.823], [0.752, 8.486, 11.363], [1.94, 3.944, 19.464], [7.097, 4.457, 16.163], [3.615, 8.989, 15.192], [8.357, 0.092, 13.472]]}, "run_times": ["melt and quench of 2 cells with the learned potential PET-MAD, 64 runs (164 atoms): 2,439 to 7,395 s each on 4 vCPUs (AMD EPYC, Intel Xeon).", "r²SCAN relaxation, 128 runs (164 atoms): 96 to 941 s each on 16 vCPUs (AMD EPYC, Intel Xeon).", "HSE06 single point, 4 runs (164 atoms): 360 to 808 s each on 16 vCPUs (AMD EPYC, Intel Xeon)."]}